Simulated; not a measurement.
{"formula": "Ca6GaSn2", "space_group": "P-62m", "property": "orbital make-up of the electronic states", "method": {"name": "r²SCAN, with Löwdin's projections of the states", "program": "our DFT code", "known_error": "In our tests on 61 crystals, our DFT code and VASP agreed within 0.05 eV on a centre and 1 point on a share nine times in ten, but another choice of orbitals often changes a share by 10 to 60% of itself, and typically moves a centre by 0.1 eV, or by 0.3 for an early metal's d and 0.7 for a metal's p."}, "notes": ["Our DFT code projects the states on free atoms' orbitals, made orthogonal by Löwdin's method, and our own script averages over energy, so counts and shares are approximate.", "A shell's centre is the mean energy of the middle 80% of its filled states, over all its element's atoms, and its marks are the means around their 10% and 90% points. Its count includes its share of the bonds, so a formally empty shell has one too.", "Energies are from the Fermi level, and states are counted down to −17 eV. A shell may have gaps between its marks, so its centre is a mean and needn't be a level. Weight in a distant band can pull a mark far out, and the centre too.", "Densities of states are of both spins, and are converged to about 5%, except beside narrow peaks and in dips. Those at the Fermi level are averaged over about 0.1 eV, so beside a steep edge they take in its tail.", "The rest of the states lies in shells that aren't named, such as most elements' outer s, or in no orbital, as between the atoms. Most metals' empty p shells aren't projected on, so their neighbours' counts and shares take in part of that weight.", "The empty d shell of Ca is projected on for the shares, and not for the counts.", "The d shell of Ca is wide enough to take in part of the neighbours' states, so its weight at the Fermi level can be too high.", "These states are calculated without spin–orbit coupling, which would split Sn 5p."], "values": {"filled_shells": {"Ga 4s": {"electrons_per_atom": 1.6, "centre_eV": -5.82, "lower_mark_eV": -6.1, "upper_mark_eV": -4.1}, "Ga 4p": {"electrons_per_atom": 3.8, "centre_eV": -1.0, "lower_mark_eV": -2.3, "upper_mark_eV": -0.4}, "Sn 5s": {"electrons_per_atom": 1.7, "centre_eV": -6.89, "lower_mark_eV": -7.3, "upper_mark_eV": -5.0}, "Sn 5p": {"electrons_per_atom": 4.3, "centre_eV": -1.41, "lower_mark_eV": -2.6, "upper_mark_eV": -0.5}}, "states_at_the_fermi_level_per_eV_per_atom": 0.29, "mean_states_per_eV_per_atom_in_ranges_from_the_fermi_level": {"−1.5 to 0 eV": 0.72, "−0.3 to 0 eV": 0.27, "0 to 0.3 eV": 0.3, "0 to 1.5 eV": 0.71}, "shares_at_the_fermi_level_percent": {"Ca 3d": 41, "Sn 5p": 39, "Ga 4p": 16, "the rest": 4}, "states_at_the_fermi_level_per_eV_per_atom_of_its_element": {"Ca 3d": 0.18, "Ga 4s": 0.005, "Ga 4p": 0.41, "Sn 5s": 0.004, "Sn 5p": 0.52}}, "structure": {"cell": {"a": 8.495, "c": 4.513}, "sites": [["Ca", "3f", 0.4094, 0, 0], ["Ca", "3g", 0.7487, 0, 0.5], ["Ga", "1a", 0, 0, 0], ["Sn", "2d", "1/3", "2/3", 0.5]], "relaxed_in": "r²SCAN", "starting_structure": "a calculated one from the Alexandria database"}, "ground_state": {"method": "r²SCAN", "program": "our DFT code", "energy_above_hull_meV_per_atom": 41, "magnetic_order": "none"}, "notes_on_the_results": {"notes": ["Within 1.5 eV of the Fermi level the density of states, per eV and atom and averaged over about 0.1 eV, is highest (1.47) at +1.05 eV. Within 1.5 eV of the Fermi level it is lowest (0.17) at +0.40 eV."]}, "run_times": {"this_property": ["Our DFT code, r²SCAN single point with density of states, 2 runs (9 atoms, 200 k-points, 1,215-point k-mesh for the density of states): 25 to 28 s each on 16 vCPUs (AMD EPYC).", "Of these, the runs added for the analysis of the shells (methods run: r²SCAN) used 6.7 vCPU-minutes.", "Of these, the runs added for the analysis of the Fermi level (methods run: r²SCAN) used 7.5 vCPU-minutes.", "A calculation may also rest on runs that weren't added for it."]}}